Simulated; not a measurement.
{"formula": "LaY2PdPt2Sn3", "space_group": "Amm2", "property": "orbital make-up of the electronic states", "method": {"name": "r²SCAN, with Löwdin's projections of the states", "program": "our DFT code", "known_error": "In our tests on 61 crystals, our DFT code and VASP agreed within 0.05 eV on a centre and 1 point on a share nine times in ten, but another choice of orbitals often changes a share by 10 to 60% of itself, and typically moves a centre by 0.1 eV, or by 0.3 for an early metal's d and 0.7 for a metal's p."}, "notes": ["Our DFT code projects the states on free atoms' orbitals, made orthogonal by Löwdin's method, and our own script averages over energy, so counts and shares are approximate.", "A shell's centre is the mean energy of the middle 80% of its filled states, over all its element's atoms, and its marks are the means around their 10% and 90% points. Its count includes its share of the bonds, so a formally empty shell has one too.", "Energies are from the Fermi level, and states are counted down to −12 eV, or −17 for La 5d, Y 4d, Sn 5s and Sn 5p. A shell may have gaps between its marks, so its centre is a mean and needn't be a level. Weight in a distant band can pull a mark far out, and the centre too.", "Densities of states are of both spins, and are converged to about 5%, except beside narrow peaks and in dips. Those at the Fermi level are averaged over about 0.1 eV, so beside a steep edge they take in its tail.", "The rest of the states lies in shells that aren't named, such as most elements' outer s, or in no orbital, as between the atoms. Most metals' empty p shells aren't projected on, so their neighbours' counts and shares take in part of that weight.", "The d shells of La and Y are wide enough to take in part of the neighbours' states, so their weight in the filled states and at the Fermi level can be too high.", "The f shell of La is empty in the free atom, so its count is mixed in from other states, and its weight in the filled states and at the Fermi level depends much on the projection.", "These states are calculated without spin–orbit coupling, which would split Pt 5d and Sn 5p."], "structure": {"cell": {"a": 4.087, "b": 13.117, "c": 7.542}, "sites": [["La", "2a", 0, 0, 0], ["Y", "4d", 0, 0.2052, 0.3825], ["Pd", "2a", 0, 0, 0.5808], ["Pt", "4e", 0.5, 0.1704, 0.0864], ["Sn", "2b", 0.5, 0, 0.3355], ["Sn", "4e", 0.5, 0.129, 0.7099]], "relaxed_in": "r²SCAN", "starting_structure": "a calculated one from the Open Quantum Materials Database"}, "values": {"filled_shells": {"La 5d": {"electrons_per_atom": 2.3, "centre_eV": -2.78, "lower_mark_eV": -6.5, "upper_mark_eV": -0.5}, "La 4f": {"electrons_per_atom": 0.2, "centre_eV": -2.2, "lower_mark_eV": -4.3, "upper_mark_eV": -0.4}, "Y 4d": {"electrons_per_atom": 2.0, "centre_eV": -2.75, "lower_mark_eV": -6.4, "upper_mark_eV": -0.5}, "Pd 4d": {"electrons_per_atom": 9.2, "centre_eV": -3.82, "lower_mark_eV": -5.0, "upper_mark_eV": -2.6}, "Pt 5d": {"electrons_per_atom": 9.0, "centre_eV": -3.55, "lower_mark_eV": -4.5, "upper_mark_eV": -2.3}, "Sn 5s": {"electrons_per_atom": 1.4, "centre_eV": -7.83, "lower_mark_eV": -9.6, "upper_mark_eV": -2.9}, "Sn 5p": {"electrons_per_atom": 2.8, "centre_eV": -3.0, "lower_mark_eV": -5.7, "upper_mark_eV": -0.7}}, "states_at_the_fermi_level_per_eV_per_atom": 0.31, "mean_states_per_eV_per_atom_in_ranges_from_the_fermi_level": {"−1.5 to 0 eV": 0.5, "−0.3 to 0 eV": 0.33, "0 to 0.3 eV": 0.33, "0 to 1.5 eV": 0.48}, "shares_at_the_fermi_level_percent": {"Y 4d": 26, "Sn 5p": 21, "La 5d": 13, "Pt 5d": 10, "Pd 4d": 5, "Sn 5s": 4, "La 4f": 1, "the rest": 19}, "states_at_the_fermi_level_per_eV_per_atom_of_its_element": {"La 5d": 0.37, "La 4f": 0.04, "Y 4d": 0.36, "Pd 4d": 0.14, "Pt 5d": 0.14, "Sn 5s": 0.037, "Sn 5p": 0.2}}, "ground_state": {"method": "r²SCAN", "program": "our DFT code", "energy_above_hull_meV_per_atom": 15, "magnetic_order": "none"}, "notes_on_the_results": {"notes": ["Within 1.5 eV of the Fermi level the density of states, per eV and atom and averaged over about 0.1 eV, is highest (0.73) at −0.75 eV. It stays above half of that from −2.12 to −0.33 eV, which reaches beyond those 1.5 eV. Within 1.5 eV of the Fermi level it is lowest (0.31) at the Fermi level."]}, "run_times": {"this_property": ["Our DFT code, r²SCAN single point with density of states (9 atoms, 324 k-points, 1,600-point k-mesh for the density of states): 56 s on 16 vCPUs (AMD EPYC)."]}}